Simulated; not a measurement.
{"formula": "Na2HI", "space_group": "P4/nmm", "property": "relaxed structure and formation energy", "method": {"name": "r²SCAN", "program": "dft", "known_error": "On compounds other than oxides and halides in our tests, it missed measured formation enthalpies by 0.06 eV per atom and volumes by 1.6% on average. Its competing phases and elements may have used any of our builds. Put on one zero, their energies agreed within 0.13 meV per atom in nine of ten, but about one magnetic run in fifty ended in another state."}, "notes": ["A learned potential took the relaxation's first steps, and DFT finished it. No distortion of lower symmetry was looked for, except any that an order of spins or orbitals brings, so the crystal may be unstable against one.", "The values with spin–orbit coupling rest on a further run, with no atom moved. All the others leave it out.", "The hull is built from a list of measured and predicted phases of these elements, in the same method. Most of those were relaxed by a learned potential and then loosely by DFT, which in a few left the potential's cell as it was.", "The formation energy leaves out zero-point energy, which matters with so much hydrogen.", "A label such as Na1 counts that element's sites, in the structure's order.", "The formation energy is relative to bcc Na, H₂ molecules and solid I₂.", "Our list of phases has no other structure of this formula, so none was compared.", "The gap in r²SCAN is typically 20 to 30% too narrow, by our tests."], "structure": {"origin_choice": 2, "cell": {"a": 4.532, "c": 9.167}, "sites": [["Na", "2a", 0.75, 0.25, 0], ["Na", "2c", 0.25, 0.25, 0.3257], ["H", "2c", 0.25, 0.25, 0.0761], ["I", "2c", 0.25, 0.25, 0.6783]], "relaxed_in": "r²SCAN", "before_relaxation": {"source": "a calculated one from the Alexandria database", "space_group": "P4/nmm", "origin_choice": 2, "cell": {"a": 4.558, "c": 9.235}, "sites": [["Na", "2a", 0.75, 0.25, 0], ["Na", "2c", 0.25, 0.25, 0.3247], ["H", "2c", 0.25, 0.25, 0.0752], ["I", "2c", 0.25, 0.25, 0.6778]]}}, "values": {"formation_energy_eV_per_atom": -0.869, "energy_above_hull_meV_per_atom": 17, "cohesive_energy_eV_per_atom": 2.3, "band_gap_eV": 4.53, "gap_is_direct": false, "least_direct_gap_eV": 4.71, "density_g_per_cm3": 3.07, "volume_Å3_per_atom": 23.54, "magnetic_order": "none", "formation_energy_with_spin_orbit_eV_per_atom": -0.861, "band_gap_with_spin_orbit_eV": 4.47, "least_direct_gap_with_spin_orbit_eV": 4.6, "dimensions_of_bonding": 3, "is_polar": false, "nearest_neighbours_Å": {"Na–H": 2.29, "Na–I": 3.2}, "neighbours": {"Na1": "4 H at 2.37 Å [NaH₄, with angles of 95 and 146°]", "Na2": "1 H at 2.29 Å and 5 I (4 at 3.20 and 1 at 3.23 Å) [NaHI₅ octahedron]", "H": "5 Na (1 at 2.29 and 4 at 2.37 Å)", "I": "5 Na (4 at 3.20 and 1 at 3.23 Å)"}, "shortest_distances_of_other_pairs_Å": {"Na–Na": 3.2}, "lowest_mixture_of_other_formulas": [{"formula": "NaH", "space_group": "Fm-3m", "share_of_atoms": 0.5, "formation_energy_eV_per_atom": -0.288, "structure_is_from": "the Materials Project"}, {"formula": "NaI", "space_group": "Fm-3m", "share_of_atoms": 0.5, "formation_energy_eV_per_atom": -1.484, "structure_is_from": "the Materials Project"}], "energy_above_that_mixture_meV_per_atom": 17}, "notes_on_the_results": {"notes": ["Through its 4 H, Na1 shares edges with 4 Na, and corners with 8 Na (Na–H–Na 107 to 146°). Through its 1 H and 5 I, Na2 shares edges with 8 Na, and corners with 8 Na (Na–H/I–Na 107 to 179°).", "The relaxed crystal is itself among the listed phases, one from Alexandria.", "No moments survive from a start with parallel spins.", "The band gap is indirect, from a point near k = (0.12, 0.12, 0.46) to M. The least direct gap lies at a point near k = (0.01, 0, 0.43). Here k is in the reciprocal axes of the conventional cell."]}, "run_times": {"relaxation_and_ground_state": ["The learned potential PET-MAD, first guess at the structure, which DFT may not use (8 atoms): 13 s on 4 vCPUs (AMD EPYC).", "r²SCAN single point, 3 runs (8 atoms): from 5 s (36 k-points) to 11 s (75 k-points, spin-polarised) on 4 vCPUs (Intel Xeon), summing to 23 s.", "r²SCAN relaxation (8 atoms, 75 k-points, 5 steps): 10 s on 4 vCPUs (Intel Xeon).", "r²SCAN single point with band energies, 4 runs (8 atoms, 75 k-points): from 6 s (bands at 11 k-points) to 9 s (bands at 36 k-points) on 4 vCPUs (Intel Xeon), summing to 32 s.", "r²SCAN+SOC single point with band energies (8 atoms, 36 k-points, bands at 12 k-points): 10 s on 4 vCPUs (Intel Xeon).", "Together these used 5.9 vCPU-minutes."]}}